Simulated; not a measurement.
{"formula": "CeRu2Ge2", "space_group": "I4/mmm", "property": "orbital make-up of the electronic states", "method": {"name": "r²SCAN, with Löwdin's projections of the states", "program": "our DFT code", "known_error": "In our tests on 61 crystals, our DFT code and VASP agreed within 0.05 eV on a centre and 1 point on a share nine times in ten, but another choice of orbitals often changes a share by 10 to 60% of itself, and typically moves a centre by 0.1 eV, or by 0.3 for an early metal's d and 0.7 for a metal's p."}, "notes": ["Our DFT code projects the states on free atoms' orbitals, made orthogonal by Löwdin's method, and our own script averages over energy, so counts and shares are approximate.", "A shell's centre is the mean energy of the middle 80% of its filled states, over all its element's atoms, and its marks are the means around their 10% and 90% points. Its count includes its share of the bonds, so a formally empty shell has one too.", "Energies are from the Fermi level, and states are counted down to −12 eV, or −17 for Ce 5d, Ge 4s and Ge 4p. A shell may have gaps between its marks, so its centre is a mean and needn't be a level. Weight in a distant band can pull a mark far out, and the centre too.", "Densities of states are of both spins, and are converged to about 5%, except beside narrow peaks and in dips. Those at the Fermi level are averaged over about 0.1 eV, so beside a steep edge they take in its tail.", "The rest of the states lies in shells that aren't named, such as most elements' outer s, or in no orbital, as between the atoms. Most metals' empty p shells aren't projected on, so their neighbours' counts and shares take in part of that weight.", "The d shell of Ce is wide enough to take in part of the neighbours' states, so its weight in the filled states and at the Fermi level can be too high.", "These states are calculated without spin–orbit coupling, which would split Ce 4f.", "The remaining notes are on the crystal's structure and ground state.", "r²SCAN leaves the 4f electron of trivalent Ce at the Fermi level, which can make an insulator a metal. A partly filled 4f shell has several states in r²SCAN, and a calculation can end in one that is up to 0.1 eV per atom above the lowest.", "r²SCAN can give a metal moments that are too large, or that the real one lacks, and can choose the wrong order."], "structure": {"cell": {"a": 4.283, "c": 9.952}, "sites": [["Ce", "2a", 0, 0, 0], ["Ru", "4d", 0, 0.5, 0.25], ["Ge", "4e", 0, 0, 0.3662]], "relaxed_in": "r²SCAN", "starting_structure": "a calculated one from the Materials Project"}, "values": {"filled_shells": {"Ce 5d": {"electrons_per_atom": 2.1, "centre_eV": -2.6, "lower_mark_eV": -7.6, "upper_mark_eV": -0.4}, "Ce 4f": {"electrons_per_atom": 1.1, "centre_eV": -0.51, "lower_mark_eV": -2.0, "upper_mark_eV": -0.1}, "Ru 4d": {"electrons_per_atom": 7.4, "centre_eV": -2.26, "lower_mark_eV": -4.6, "upper_mark_eV": -0.7}, "Ge 4s": {"electrons_per_atom": 1.3, "centre_eV": -9.22, "lower_mark_eV": -10.3, "upper_mark_eV": -5.5}, "Ge 4p": {"electrons_per_atom": 2.7, "centre_eV": -3.38, "lower_mark_eV": -5.5, "upper_mark_eV": -1.2}}, "states_at_the_fermi_level_per_eV_per_atom": 0.58, "mean_states_per_eV_per_atom_in_ranges_from_the_fermi_level": {"−1.5 to 0 eV": 1.03, "−0.3 to 0 eV": 0.68, "0 to 0.3 eV": 0.55, "0 to 1.5 eV": 1.69}, "shares_at_the_fermi_level_percent": {"Ce 4f": 33, "Ru 4d": 32, "Ce 5d": 14, "Ge 4p": 12, "Ge 4s": 2, "the rest": 6}, "states_at_the_fermi_level_per_eV_per_atom_of_its_element": {"Ce 5d": 0.41, "Ce 4f": 0.96, "Ru 4d": 0.46, "Ge 4s": 0.032, "Ge 4p": 0.18}}, "ground_state": {"method": "r²SCAN", "program": "our DFT code", "energy_above_hull_meV_per_atom": 0, "magnetic_order": "ferromagnetic"}, "notes_on_the_results": {"notes": ["Within 1.5 eV of the Fermi level the density of states, per eV and atom and averaged over about 0.1 eV, is highest (5.03) at +1.40 eV. Within 1.5 eV of the Fermi level it is lowest (0.55) at +0.10 eV."]}, "run_times": {"this_property": ["Our DFT code, r²SCAN single point with density of states (5 atoms, 9×9×9 k-mesh, 17×17×17 k-mesh for the density of states, spin-polarised): 27 s on 16 vCPUs (AMD EPYC)."]}}